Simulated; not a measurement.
{"formula": "RbClO3", "space_group": "R3m", "property": "the optical frequencies, with the atoms that move in each", "method": {"name": "lattice dynamics at Γ, starting from the crystal as relaxed in B3LYP", "program": "our DFT code", "run_in": "B3LYP", "as_run": ["Our DFT code calculated the vibrations at Γ by perturbation theory in B3LYP, for the relaxed crystal."], "in_general": "The harmonic frequencies at the zone centre of the primitive cell are calculated in the ground state's own method and magnetic order, for a metal or an insulator. They leave out the longitudinal shift, anharmonicity and the rest of the zone, so they can't show that a crystal is stable. Against 15 or more crystals' measurements, r²SCAN's and HSE06's highest frequency was typically 2 or 3% off, more if soft. Our DFT code gives the force constants, or VASP the forces on displaced atoms, from which our own scripts take them. The scripts impose the crystal's symmetry and the acoustic sum rule, and find the modes."}, "notes": ["Our DFT code calculated the vibrations at Γ by perturbation theory in B3LYP, for the relaxed crystal."], "structure": {"cell": {"a": 6.045, "c": 9.479}, "sites": [["Rb", "3a", 0, 0, 0], ["Cl", "3a", 0, 0, 0.4949], ["O", "9b", 0.1324, 0.8676, 0.4358]], "relaxed_in": "B3LYP", "starting_structure": "a measured one from the Crystallography Open Database"}, "values": {"lowest_optical_vibration_at_Γ_in_cm⁻¹": 75, "highest_vibration_at_Γ_without_the_longitudinal_shift_in_cm⁻¹": 943}, "notes_on_the_results": {"notes": ["Optical vibrations at Γ in cm⁻¹, each with the element that has the largest share of its kinetic energy: 75 (100% O), 77 (49% Rb), 87 (×2, 49% Rb), 120 (×2, 95% O), 477 (×2, 87% O), 608 (70% O), 932 (73% O), 943 (×2, 61% O). In a polar crystal these are the transverse frequencies.", "Each element's frequency in cm⁻¹, if one of its atoms moved in every primitive cell, all in step, with the other atoms held, as a root mean square over sites and directions: Rb 59, Cl 607 and O 517. The root mean square of all the frequencies at Γ, with the three acoustic ones as zero, is 485 cm⁻¹."]}, "run_times": {"this_calculation": ["Our DFT code, B3LYP DFPT Γ-point phonons with their ground state (5 atoms, 108 k-points): 3.9 min on 16 vCPUs (AMD EPYC)."]}}